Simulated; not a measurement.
{"formula": "Ca2Ge", "space_group": "Fm-3m", "property": "point defect", "of": {"defect": "Li on Ca's site"}, "method": {"name": "DD-RSH-CAM supercell at one k-point, with the atoms held where r²SCAN left them after a search in PBEsol, and corrected for its size", "program": "VASP 6.6.1, with our DFT code for the band gap and the permittivities, and pydefect 0.10.1 for the correction", "known_error": "Four deep acceptors' levels were 0.4 to 1.2 eV deeper than measured."}, "notes": ["Charges from +1 to −1 were calculated, in a supercell of 48 atoms whose images lie 12.4 Å apart. There, at one mean-value k-point, away from Γ, VASP relaxed eight defect structures with PBEsol, and then, with r²SCAN, the best at each charge that the defect held. A relaxation stops, often at its first step in the second functional, once it is predicted to gain under 4 meV more in the first or 8 meV in the second, and that gain is counted. One that runs out of steps may have up to 50 meV left. The size correction (after Kumagai and Oba) uses a static permittivity of 15.9.", "Only the nearest neighbours are listed, so longer bonds may be left out."], "values": {"host_band_gap_eV": 1.1, "stable_charges": [0, -1], "transition_levels": [{"charges": "0/-1", "above_valence_band_eV": 0.33, "below_conduction_band_eV": 0.77}]}, "structure": {"cell": {"a": 7.172}, "sites": [["Ca", "8c", 0.25, 0.25, 0.25], ["Ge", "4a", 0, 0, 0]], "relaxed_in": "r²SCAN", "starting_structure": "a calculated one from the Materials Project"}, "ground_state": {"method": "r²SCAN", "program": "our DFT code", "energy_above_hull_meV_per_atom": 0, "magnetic_order": "none"}, "notes_on_the_results": {"notes": ["VASP then ran DD-RSH-CAM on three of the defect's structures and on the perfect cell, with the atoms held. Those are the states that were stable in r²SCAN or might become so, and the hybrid hasn't tested any other charge. The valence-band top is the perfect cell's highest level, moved by r²SCAN's step from its k-point to the true top, and the gap of 1.1 eV is DD-RSH-CAM's by our DFT code. DD-RSH-CAM's share of exact exchange falls from 100% at short range to 10% at long range, which is the inverse of the crystal's electronic permittivity, and is half way between at 0.4 Å.", "As the Fermi level rises through the gap, the defect's charge goes from 0 to −1. (0/−1) lies 0.33 eV above the valence-band top and 0.77 eV below the conduction-band bottom. No positive state was found to be stable in the gap.", "Counting from the valence-band top, the study from r²SCAN's energies, in HSE06's gap of 1.0 eV, has (0/−1) at 0.36 eV. That puts (0/−1) 0.67 eV below HSE06's conduction-band bottom.", "At a charge of −1, it has 4 Ge at 3.13 to 3.16 Å and 6 Ca at 3.44 Å, where Ca had 4 Ge at 3.11 Å and 6 Ca at 3.59 Å. At a charge of 0, with one unpaired electron and 72% of the atoms' spin on four Ge, it has 4 Ge at 3.10 to 3.20 Å and 6 Ca at 3.42 to 3.48 Å, where Ca had 4 Ge at 3.11 Å and 6 Ca at 3.59 Å.", "These further numbers aren't settled. Another state at a charge of 0 isn't counted, since a carrier has a wide orbital, which in so small a cell gains too much by exchange with itself. If it is counted, then by DD-RSH-CAM's own states, at 0 and −1, (0/−1) lies 0.35 eV above the valence-band top. The energy of so spread a hole depends on the cell. At its one k-point, the perfect crystal's highest filled level lies 0.05 eV below the valence-band top, and the hole gains up to 0.17 eV by exchange with itself.", "The remaining notes are on the crystal's structure and ground state.", "At its size, the gap in r²SCAN is typically 20 to 40% too narrow, by our tests, and can be under half the real one."]}, "run_times": {"this_property": ["Our DFT code, r²SCAN DFPT permittivity and Born charges with their ground state (3 atoms, 6×6×6 k-mesh, further k-points of its own for the field's response): 22 s on 4 vCPUs (Intel Xeon).", "Our DFT code, RPA@r²SCAN dielectric matrix at one q-point with its ground state (3 atoms, 2×2×2 k-mesh, 828 empty bands, 150 eV screening cutoff): 15 s on 4 vCPUs (Intel Xeon).", "Our DFT code, DD-RSH-CAM single point (3 atoms, 6×6×6 k-mesh): 11 s on 16 vCPUs (Intel Xeon).", "Our DFT code, DD-RSH-CAM's screened stand-in single point with band energies (3 atoms, 6×6×6 k-mesh, bands at 2 k-points): 10 s on 16 vCPUs (AMD EPYC).", "Our DFT code, r²SCAN single point (3 atoms, 5×5×5 k-mesh): 4 s on 4 vCPUs (Intel Xeon).", "Our DFT code, HSE06 single point with band energies (3 atoms, 6×6×6 k-mesh, bands at 2 k-points): 12 s on 16 vCPUs (Intel Xeon).", "Our DFT code, r²SCAN single point with band energies (3 atoms, 6×6×6 k-mesh, bands at 4 k-points): 5 s on 4 vCPUs (Intel Xeon).", "Our DFT code, r²SCAN DFPT Γ-point phonons, permittivity and Born charges with their ground state (3 atoms, 6×6×6 k-mesh, further k-points of its own for the field's response): 25 s on 4 vCPUs (Intel Xeon).", "pydefect, finite-size charge corrections, 11 runs: 2 to 4 s each on 4 vCPUs, summing to 24 s.", "Its runs, timed or not, include those on the perfect crystal, and the semilocal search for the defect's structures."]}}